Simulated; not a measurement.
{"formula": "Nb4Co2C", "space_group": "Fd-3m", "property": "Raman spectrum", "method": {"name": "harmonic modes at Γ, from force constants by displacements in r²SCAN", "program": "The DFT code, with our own scripts for the modes and their symmetries", "known_error": "In our tests on 8 metals, half of 23 measured Raman lines were met within 2.1%, but three were 13 to 15% off."}, "notes": ["The lines' areas aren't calculated.", "Scattering by magnons is left out.", "The k-points can move a metal's low modes far: in our tests a denser mesh raised one by half in one metal, and made a large imaginary one real in another.", "The remaining notes are on the crystal's structure and ground state.", "r²SCAN puts the magnetic metals Cr, Fe and Co too low in energy beside many of their compounds, so one that has been made can seem unstable, most of all where that element is among its competing phases.", "r²SCAN can give a metal moments that are too large, or that the real one lacks, and can choose the wrong order."], "caution": "Some of these results are doubtful; see the notes after them.", "structure": {"origin_choice": 2, "cell": {"a": 11.683}, "sites": [["Nb", "16c", 0, 0, 0], ["Nb", "48f", 0.4391, 0.125, 0.125], ["Co", "32e", 0.2071, 0.2071, 0.2071], ["C", "16d", 0.5, 0.5, 0.5]], "relaxed_in": "r²SCAN", "starting_structure": "a calculated one from the Materials Project"}, "values": {"lines_allowed_by_symmetry": 9, "strongest_line_cm-1": null, "strongest_line_percent_of_area": null, "strongest_line_efficiency_1e-9_per_cm_per_sr": null, "total_efficiency_1e-9_per_cm_per_sr": null, "lines": [{"frequency_cm-1": 142, "symmetry": "T2g", "kinetic_energy_and_motion": "Co 70%, Nb 30%"}, {"frequency_cm-1": 153, "symmetry": "Eg", "kinetic_energy_and_motion": "Nb 99%"}, {"frequency_cm-1": 163, "symmetry": "T2g", "kinetic_energy_and_motion": "Nb 74%, Co 26%"}, {"frequency_cm-1": 184, "symmetry": "Eg", "kinetic_energy_and_motion": "Co 99%"}, {"frequency_cm-1": 204, "symmetry": "T2g", "kinetic_energy_and_motion": "Co 82%, Nb 18%"}, {"frequency_cm-1": 211, "symmetry": "A1g", "kinetic_energy_and_motion": "Co 95%"}, {"frequency_cm-1": 222, "symmetry": "T2g", "kinetic_energy_and_motion": "Nb 79%, Co 21%"}, {"frequency_cm-1": 226, "symmetry": "A1g", "kinetic_energy_and_motion": "Nb 95%"}, {"frequency_cm-1": 275, "symmetry": "T2g", "kinetic_energy_and_motion": "Nb 99%"}], "optical_modes_by_where_symmetry_allows_them": {"Raman": "2A1g + 2Eg + 5T2g", "infrared": "8T1u", "neither Raman nor infrared": "4A2u + 4Eu + 3T1g + 5T2u"}}, "ground_state": {"method": "r²SCAN", "program": "dft", "energy_above_hull_meV_per_atom": 25, "magnetic_order": "ferromagnetic"}, "notes_on_the_results": {"notes": ["In r²SCAN the crystal has no gap, so any laser would be in resonance.", "A separate calculation of its harmonic spectrum, by frozen waves, found no imaginary mode at its own wavevectors."]}, "run_times": {"this_property": ["r²SCAN finite-difference Γ-point phonons with their ground state (28 atoms, 6×6×6 k-mesh, spin-polarised): 29 min on 16 vCPUs (AMD EPYC)."]}}